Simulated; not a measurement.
{"formula": "C13H14BN3O", "space_group": "P1", "property": "effective masses", "method": {"name": "r²SCAN+rVV10 without spin–orbit coupling or phonons, as the bare bands' conductivity masses, averaged over each edge's carriers at 300 K", "program": "The DFT code and BoltzTraP2 26.3.1"}, "notes": ["A carrier's mass is the harmonic mean over directions.", "The distance to the next band is the least at one k-point, among the states within 0.1 eV of the edge.", "A density-of-states mass gives the effective density of states at 300 K, and can lie under the conductivity mass where a band isn't parabolic.", "Values are capped at 50 mₑ. A heavier mass is only rough, and the interpolation's noise can make it far too light.", "Coordinates of k are in the reciprocal axes of the conventional cell.", "The remaining notes are on the crystal's structure and ground state.", "In a crystal of molecules, the gap in r²SCAN+rVV10 was typically 35 to 45% narrower than by G₀W₀ in our tests."], "structure": {"cell": {"a": 6.587, "b": 6.626, "c": 7.822, "alpha": 72.97, "beta": 85.67, "gamma": 70.78}, "sites": [["C", "1a", 0, 0, 0], ["C", "1a", 0.0084, 0.2219, 0.0112], ["C", "1a", 0.0915, 0.3877, 0.4157], ["C", "1a", 0.1324, 0.5367, 0.8324], ["C", "1a", 0.1723, 0.3067, 0.8942], ["C", "1a", 0.1969, 0.2969, 0.2639], ["C", "1a", 0.2566, 0.0553, 0.2906], ["C", "1a", 0.2861, 0.6232, 0.7372], ["C", "1a", 0.3664, 0.1642, 0.8535], ["C", "1a", 0.4803, 0.4809, 0.6977], ["C", "1a", 0.5182, 0.2519, 0.7546], ["C", "1a", 0.6634, 0.4512, 0.2368], ["C", "1a", 0.771, 0.0259, 0.4099], ["H", "1a", -0.0201, 0.6476, 0.8619], ["H", "1a", 0.0048, 0.5667, 0.3662], ["H", "1a", 0.1477, 0.8648, 0.0533], ["H", "1a", 0.208, 0.3602, 0.5188], ["H", "1a", 0.247, 0.946, 0.4219], ["H", "1a", 0.2546, 0.8021, 0.6954], ["H", "1a", 0.2716, 0.3938, 0.1588], ["H", "1a", 0.3711, 0.9808, 0.2022], ["H", "1a", 0.4006, -0.0151, 0.8986], ["H", "1a", 0.5997, 0.5481, 0.6219], ["H", "1a", 0.6669, 0.141, 0.721], ["H", "1a", 0.8508, 0.3488, 0.9755], ["H", "1a", 0.8637, 0.9598, 0.0728], ["H", "1a", 0.981, 0.0122, 0.8598], ["B", "1a", 0.8532, 0.2354, 0.3435], ["O", "1a", 0.9471, 0.2667, 0.4893], ["N", "1a", 0.0456, 0.2021, 0.2048], ["N", "1a", 0.529, 0.6083, 0.1599], ["N", "1a", 0.7111, 0.8738, 0.462]], "relaxed_in": "r²SCAN+rVV10", "starting_structure": "a measured one from the Crystallography Open Database"}, "values": {"electron_mass_mₑ": 3.2, "electron_masses_by_direction_mₑ": {"at 20° from [10−1]": 1.6, "at 12° from b": 4.7, "at 9° from [1−11]": 10}, "electron_density_of_states_mass_mₑ": 3.8, "effective_density_of_conduction_states_at_300_K_per_cm3": 1.9e+20, "conduction_bottom_at": "zone-boundary point k = (0.5, 0.5, 0.5)", "distance_to_the_next_conduction_band_eV": 0.15, "hole_mass_mₑ": 36, "hole_masses_by_direction_mₑ": {"at 18° from [11−1]": 18, "at 24° from [1−11]": "over 50", "at 20° from b": "over 50"}, "hole_density_of_states_mass_mₑ": 19, "effective_density_of_valence_states_at_300_K_per_cm3": 2.1e+21, "valence_top_at": "zone-boundary point k = (0, 0.5, 0.5)", "distance_to_the_next_valence_band_eV": 0.04}, "ground_state": {"method": "r²SCAN+rVV10", "program": "dft", "energy_above_hull_meV_per_atom": 272, "magnetic_order": "none"}, "notes_on_the_results": {"notes": ["Holes, whose edge lies at the zone-boundary point k = (0, 0.5, 0.5): 17.7 mₑ at 18° from [11−1], 61 at 24° from [1−11] and 110 at 20° from b, with a harmonic mean of 36.4. Their density-of-states mass, with all bands and valleys, is 19.3 mₑ. At the edge's own wavevector, the next band lies 0.14 eV lower. Among the states within 0.1 eV of the edge, that vertical distance falls to about 0.04 eV.", "The remaining notes are on the crystal's structure and ground state.", "Its volume ends 6% smaller than in the measured structure from which it began. The calculation leaves out thermal and zero-point expansion."], "on_the_method": {"known_error": "We have no test on crystals of molecules or on bands as narrow as its electrons' and holes', whose masses depend strongly on the functional, and whose real carriers often hop as small polarons."}}, "run_times": {"this_property": ["r²SCAN+rVV10 single point with band energies, 5 runs (32 atoms, 36 k-points): from 13 s (bands at 138 k-points) to 29 s (bands at 320 k-points) on 16 vCPUs (AMD EPYC), summing to 99 s.", "BoltzTraP2, band interpolation and Boltzmann transport (32 atoms, 6 bands, 509 irreducible k-points): 8 s on 4 vCPUs (AMD EPYC).", "Together these used 27 vCPU-minutes."]}}